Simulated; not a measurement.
{"formula": "Mn3Cr2Nb(PO4)6", "space_group": "P1", "property": "effective masses", "method": {"name": "r²SCAN+U without spin–orbit coupling or phonons, as the bare bands' conductivity masses, averaged over each edge's carriers at 300 K", "program": "The DFT code and BoltzTraP2 26.3.1"}, "notes": ["A carrier's mass is the harmonic mean over directions.", "The distance to the next band is the least at one k-point, among the states within 0.1 eV of the edge.", "The moments are held in their order, which a real crystal may have lost at 300 K. Another order, even of nearly the same energy, can halve or double a heavy mass.", "Values are capped at 50 mₑ. A heavier mass is only rough, and the interpolation's noise can make it far too light.", "These masses can depend strongly on the U, and with the same U two codes differed by a quarter in one of our tests. Real carriers in such a crystal may hop as small polarons, which are left out.", "The remaining notes are on the crystal's structure and ground state.", "In our tests on oxides, the gap in r²SCAN with a U missed measured ones by 0.5 eV on average, and was about as often too wide as too narrow.", "r²SCAN+U can choose the wrong magnetic order, or give one to a crystal that really has none.", "With a U, an order of the d orbitals can distort a crystal far more than it really does."], "caution": "Some of these results are doubtful; see the notes after them.", "structure": {"cell": {"a": 8.312, "b": 8.347, "c": 8.409, "alpha": 62.37, "beta": 62.79, "gamma": 62.67}, "sites": [["Mn", "1a", 0, 0, 0], ["Mn", "1a", 0.1993, 0.2015, 0.2032], ["Mn", "1a", 0.6936, 0.7077, 0.7052], ["Cr", "1a", 0.343, 0.3502, 0.3512], ["Cr", "1a", 0.8459, 0.8509, 0.85], ["Nb", "1a", 0.498, 0.4987, 0.5005], ["P", "1a", 0.0925, 0.8006, 0.4045], ["P", "1a", 0.2894, 0.6, 0.9167], ["P", "1a", 0.4003, 0.0986, 0.7947], ["P", "1a", 0.5984, 0.9159, 0.2928], ["P", "1a", 0.7971, 0.4035, 0.1019], ["P", "1a", 0.9111, 0.2971, 0.6097], ["O", "1a", 0.0242, 0.8171, 0.2602], ["O", "1a", 0.0932, 0.7424, 0.9079], ["O", "1a", 0.1082, 0.2804, 0.4565], ["O", "1a", 0.1789, 0.9544, 0.3418], ["O", "1a", 0.2541, 0.5942, 0.4281], ["O", "1a", 0.2584, 0.0265, 0.809], ["O", "1a", 0.2654, 0.4389, 0.1127], ["O", "1a", 0.3379, 0.1888, 0.9401], ["O", "1a", 0.3676, 0.525, 0.7445], ["O", "1a", 0.4246, 0.2592, 0.5867], ["O", "1a", 0.4361, 0.1121, 0.2739], ["O", "1a", 0.4394, 0.6642, 0.8967], ["O", "1a", 0.5174, 0.747, 0.3666], ["O", "1a", 0.5897, 0.4293, 0.2597], ["O", "1a", 0.6038, 0.9561, 0.786], ["O", "1a", 0.6646, 0.887, 0.4439], ["O", "1a", 0.7386, 0.9097, 0.0976], ["O", "1a", 0.7444, 0.3708, 0.5233], ["O", "1a", 0.7883, 0.605, 0.9577], ["O", "1a", 0.8157, 0.2547, 0.0383], ["O", "1a", 0.8693, 0.4466, 0.6844], ["O", "1a", 0.9027, 0.0988, 0.7467], ["O", "1a", 0.9475, 0.344, 0.1908], ["O", "1a", 0.9524, 0.7907, 0.6055]], "relaxed_in": "r²SCAN+U (U = 1.7 eV on Mn and 1 eV on Cr)", "starting_structure": "a calculated one from the Materials Project"}, "values": {"electron_mass_mₑ": 7.1, "electron_masses_by_direction_mₑ": {"along [11−1]": 3.9, "at 4° from [1−11]": 6.2, "at 3° from [1−1−1]": "over 50"}, "electron_density_of_states_mass_mₑ": 7.0, "effective_density_of_conduction_states_at_300_K_per_cm3": 4.6e+20, "distance_to_the_next_conduction_band_of_its_spin_eV": 0.21, "hole_mass_mₑ": 19, "hole_masses_by_direction_mₑ": {"at 9° from a": 12, "at 15° from the normal to the ac plane": 23, "at 23° from [1−1−1]": 28}, "hole_density_of_states_mass_mₑ": 10, "effective_density_of_valence_states_at_300_K_per_cm3": 8.5e+20, "distance_to_the_next_valence_band_of_its_spin_eV": 0.03}, "ground_state": {"method": "r²SCAN+U", "program": "dft", "energy_above_hull_meV_per_atom": 109, "magnetic_order": "antiferromagnetic"}, "notes_on_the_results": {"notes": ["Electrons: 3.88 mₑ along [11−1], 6.22 at 4° from [1−11] and 290 at 3° from [1−1−1], with a harmonic mean of 7.11. Their density-of-states mass, with all bands and valleys, is 6.96 mₑ. At the edge's own wavevector, the next band of its spin lies 0.31 eV higher. Among the states within 0.1 eV of the edge, that vertical distance falls to about 0.21 eV.", "The gap of these bands, 0.48 eV, is well under HSE06's, 1.50, but HSE06 can overstate the gaps of such compounds, so either may be the nearer.", "The real crystal may be a metal, without these band edges.", "The magnetic cell is twice as large as the crystal's primitive cell. That folds the bands, so the next band can be the same one, brought from another wavevector.", "The remaining notes are on the crystal's structure and ground state.", "The crystal's relaxation began in space group R3 with 36 atoms in the primitive cell, and didn't keep that symmetry."], "on_the_method": {"known_error": "We have no test on magnets or on bands as narrow as its electrons' and holes', whose masses depend strongly on the functional and the U, and whose real carriers often hop as small polarons."}}, "run_times": {"this_property": ["r²SCAN+U single point with band energies, 9 runs (72 atoms, 72 k-points, spin-polarised): from 4.7 min (bands at 36 k-points) to 25 min (bands at 160 k-points) on 16 vCPUs, summing to 2.0 h.", "BoltzTraP2, band interpolation and Boltzmann transport (72 atoms, 14 bands, 522 irreducible k-points): 6 s on 4 vCPUs (AMD EPYC).", "Together these used 32 vCPU-hours."]}}